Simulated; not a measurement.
{"formula": "Rb3ScSi2O7", "space_group": "P6_3/mmc", "property": "relaxed structure and formation energy", "method": {"name": "r²SCAN", "program": "dft", "known_error": "On oxides and halides in our tests, it missed measured formation enthalpies by 0.07 eV per atom and volumes by 1% on average. Its competing phases and elements may have used any of our builds. Put on one zero, their energies agreed within 0.13 meV per atom in nine of ten, but about one magnetic run in fifty ended in another state."}, "notes": ["A learned potential took the relaxation's first steps, and DFT finished it. No distortion of lower symmetry was looked for, except any that an order of spins or orbitals brings, so the crystal may be unstable against one.", "The hull is built from a list of measured and predicted phases of these elements, in the same method. Most of those were relaxed by a learned potential and then loosely by DFT, which in a few left the potential's cell as it was.", "In our tests the cohesive energies of 22 transition metals missed by 0.4 eV per atom on average, and a compound carries its elements' errors in proportion.", "A label such as Rb1 counts that element's sites, in the structure's order.", "The formation energy is relative to bcc Rb, hcp Sc (ferromagnetic in r²SCAN, unlike the real metal; the moments lower that metal by about 40 meV per Sc atom), diamond Si and O₂ molecules.", "Our list of phases has no other structure of this formula, so none was compared.", "The gap in r²SCAN is typically 20 to 30% too narrow, by our tests."], "structure": {"cell": {"a": 5.716, "c": 13.696}, "sites": [["Rb", "2b", 0, 0, 0.25], ["Rb", "4f", "1/3", "2/3", 0.6042], ["Sc", "2a", 0, 0, 0], ["Si", "4f", "1/3", "2/3", 0.1273], ["O", "2c", "1/3", "2/3", 0.25], ["O", "12k", 0.1772, 0.3544, 0.0903]], "relaxed_in": "r²SCAN", "before_relaxation": {"source": "a guess, made by putting other elements into another crystal's structure, and relaxing or resizing it with learned potentials", "space_group": "P6_3/mmc", "cell": {"a": 5.721, "c": 13.675}, "sites": [["Rb", "2b", 0, 0, 0.25], ["Rb", "4f", "1/3", "2/3", 0.607], ["Sc", "2a", 0, 0, 0], ["Si", "4f", "1/3", "2/3", 0.1268], ["O", "2c", "1/3", "2/3", 0.25], ["O", "12k", 0.1771, 0.3542, 0.0901]]}}, "values": {"formation_energy_eV_per_atom": -2.865, "energy_above_hull_meV_per_atom": 0, "cohesive_energy_eV_per_atom": 5.59, "band_gap_eV": 4.43, "gap_is_direct": true, "least_direct_gap_eV": 4.43, "density_g_per_cm3": 4.02, "volume_Å3_per_atom": 14.91, "magnetic_order": "none", "dimensions_of_bonding": 3, "is_polar": false, "nearest_neighbours_Å": {"Si–O": 1.63, "Sc–O": 2.15, "Rb–O": 2.8}, "neighbours": {"Rb1": "9 O (6 at 2.80 and 3 at 3.30 Å)", "Rb2": "9 O (6 at 2.87 and 3 at 3.08 Å)", "Sc": "6 O at 2.15 Å [ScO₆ octahedron]", "Si": "4 O (3 at 1.63 and 1 at 1.68 Å) [SiO₄ tetrahedron]", "O1": "2 Si at 1.68 Å (180° apart) and 3 Rb at 3.30 Å", "O2": "1 Si at 1.63 Å, 1 Sc at 2.15 Å (Si–O–Sc 163°) and 4 Rb (1 at 2.80, 2 at 2.87 and 1 at 3.08 Å)"}, "shortest_distances_of_other_pairs_Å": {"Rb–Si": 3.17, "Si–Si": 3.36, "Rb–Sc": 3.42, "Sc–Si": 3.73, "Rb–Rb": 3.86}, "lowest_mixture_of_other_formulas": [{"formula": "Rb4Si3O8", "space_group": "P-1", "share_of_atoms": 0.577, "formation_energy_eV_per_atom": -2.643, "structure_is_by_analogy": true}, {"formula": "Rb2SiO3", "space_group": "P2_1/c", "share_of_atoms": 0.231, "formation_energy_eV_per_atom": -2.498, "structure_is_from": "the Materials Project"}, {"formula": "Sc2O3", "space_group": "Ia-3", "share_of_atoms": 0.192, "formation_energy_eV_per_atom": -3.857, "structure_is_from": "the Materials Project"}], "energy_above_that_mixture_meV_per_atom": -22}, "notes_on_the_results": {"notes": ["Through its 6 O, Sc shares corners with 6 Si. Through its 4 O, Si shares corners with 3 Sc and 1 Si (Si–O–Si 180°). That count leaves out Rb.", "The relaxed crystal is itself among the listed phases, one built by analogy with a form of K₃ScSi₂O₇.", "No moments survive from a start with parallel spins.", "The band gap is direct, at Γ."]}, "run_times": {"relaxation_and_ground_state": ["The learned potential PET-MAD, first guess at the structure, which DFT may not use (26 atoms): 10 s on 4 vCPUs (AMD EPYC).", "r²SCAN single point, 2 runs (26 atoms): 16 s (147 k-points) and 25 s (32 k-points, spin-polarised) on 4 vCPUs (Intel Xeon).", "r²SCAN relaxation (26 atoms, 32 k-points, 6 steps): 22 s on 4 vCPUs (Intel Xeon).", "r²SCAN single point with band energies (26 atoms, 32 k-points, bands at 40 k-points): 11 s on 16 vCPUs (AMD EPYC).", "r²SCAN single point with band energies (26 atoms, 32 k-points, bands at 3 k-points): 8 s on 4 vCPUs (Intel Xeon).", "Together these used 8.3 vCPU-minutes."]}}